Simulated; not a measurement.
{"subject": "A step of wet etching: the Ge–Ge bond of GeH₂(GeH₃)–GeH₃, attacked in water by H₂O₂, as an oxidant, with 4 further water molecules", "context": "The cluster is a free molecule that stands for one site of germanium, with no lattice to hold it. The etchant is met in peroxide baths. Clusters and etchants are crossed systematically, so this needn't be a workable etch, and one step's rate isn't a film's etch rate.", "cluster_smiles": "[GeH3][GeH2:1][GeH3:2]", "etchant_smiles": "[OH:3][OH:4]", "numbered_atoms": "1 is the centre, 2 leaves it, and 3 or an atom like it attacks, and parts from 4. Protons on N, O, S and halogens are free to move, so the names are of the starting forms.", "total_charge": 0, "method": {"search": "A learned potential (OrbMol-v2), with a correction for the solvent that we fitted to DFT, searched at random for the complexes, intermediates and saddles, with protons passing directly or by way of the other molecules. It kept only paths on which the named etchant breaks the named bond, though a water may bind the centre too, and which leave the cluster's other bonds whole. So an attack by another of the molecules, on another bond or on a capping group may be faster. Most of that search ran on a quicker network that we taught to copy the potential, which then refined the lowest. A further search sought only a 1,2-shift, in which the oxidant's O binds one end of the bond, and the other end moves on to it as the oxidant splits. All structures are closed shells, so no path by way of radicals, or of the solid's own electrons and holes, was searched.", "structures_and_vibrations": "B3LYP-D4 in PySCF, in a C-PCM continuum of water with SMD's radii (but at least 2 Å for metals), then converged the lowest candidates, followed each saddle downhill to both its ends by relaxations in short steps, and gave the vibrations, by differences of its forces. Its basis is def2-SVP on H to F, and def2-TZVP on heavier atoms without the main groups' f functions, with diffuse functions on N, chalcogens and halogens. Every structure, vibration and energy here is from DFT or beyond. ", "energies": "Final energies are single points by PySCF, in the def2-TZVPD basis with density fitting, in SMD's continuum of water at 25 °C, with SMD18's radii for Br and I and at least 2 Å for each metal. Elements past Kr have def2's scalar-relativistic core potentials, and there is no other relativity, no spin–orbit coupling and no counterpoise correction. The second continuum is C-PCM, with 1.2 times the van der Waals radii (1.32 Å for H, and at least 2.4 Å for metals) and no surface tensions. The values in a vacuum are on the same structures. There most ions with two or more negative charges don't bind their last electrons, which only the basis holds in. CCSD(T) is a composite estimate of its basis limit in a vacuum, with ωB97M-V's solvation energy added: Hartree–Fock in quadruple zeta, MP2's correlation extrapolated from triple and quadruple zeta (both by PySCF), and Psi4's DLPNO-CCSD(T) less its local MP2 in triple zeta, with its normal cut-offs, but for a tight one on pairs and looser ones on triples. The bases are jun-cc-pV(n+d)Z for H, B to F and Al to Cl, cc-pwCVnZ for the d block, and aug-cc-pwCVnZ less its highest diffuse shell for the heavier p block, with core potentials from Cu on. The d block's outer cores and the heavier p block's d shells are correlated, and other cores are frozen. On 14 small reactions of ours, the local approximation was 0.014 eV (0.6% of their mean size) from canonical CCSD(T) on average, and at most 0.04 eV (3%), and bound every complex a little too weakly.", "charges_and_bond_orders": "Charges, Wiberg's bond orders (both in intrinsic atomic orbitals) and frontier levels are ωB97M-V's in SMD. Atoms are numbered by their lines in that point's own structure, and angles are in degrees.", "free_energies": "A free energy adds to each method's energy the zero-point and thermal terms of a rigid rotor and harmonic oscillator, with Grimme's free-rotor entropy for soft modes, at 1 mol/L. Each state is the lowest arrangement that was found for it, with no symmetry number or entropy of conformers, so values are for one bond. Changes of conformer and of hydrogen bonds, the moves of protons away from an intermediate's centre or within the reactants' and products' complexes, and a metal's uptake of water are all taken to be fast.", "barriers_and_rates": "The barrier is the largest rise in free energy along the path, from the separate reactants, their complex, or any intermediate that is reached before that rise's top. B3LYP-D4, with estimated thermal terms, judges which minima off the path are so reached. But where such a minimum seemed deep enough to raise the barrier, and its way in lay within about 30 kJ/mol of that top, ωB97M-V at 25 °C settles it for all methods. Every method's barrier is along the path that is lowest by ωB97M-V, which needn't be its own lowest. Rates are Eyring's, with no tunnelling or recrossing. The continuum is that of pure water at 25 °C at every temperature, which is a rough stand-in for a hot or concentrated bath, and its own entropy is counted in the energy. Bringing molecules together costs a gas's entropy here, so a barrier from the separate reactants probably grows too fast with temperature, by roughly 15 kJ/mol in 100 K, and these rates give no reliable activation energy."}, "known_errors": "These calculations missed their check against measurements, in every method. On 31 measured rates of molecules in water, ωB97M-V's barriers are 13 kJ/mol (17%) off on average, which is over a hundredfold in rate. It orders 49 of 53 clearly different pairs of molecules' rates rightly, but its differences are about as far off as the measured ones are large. Against 19 etch rates of Si, Ge and their compounds, each taken as one site's barrier, it's 27 kJ/mol (30%) off, and orders only 16 of 21 clear pairs rightly, so it doesn't predict selectivities. Its 22 activation energies are 30 kJ/mol (51%) too low on average. No molecule tested an oxidation, fluoride's attack on Si, or any bond of Si or Ge but Si–O, and nothing tested HfO₂, ZrO₂, a low-k film or any III–V compound but AlN. For bonds of Ge, ωB97M-V rightly makes SiGe slower than Si in TMAH, but with a barrier 40 kJ/mol (46%) too high. That of Ge in H₂O₂ is 57 (83%) too high, which wrongly makes it slower than Si there, though it really etches far faster. In our oxidations by peroxides, ωB97M-V is on average 14 kJ/mol (about 12% of the barrier) above CCSD(T) at 100 highest saddles whose O–O is over 1.7 Å, by up to 49, but on average level with it at 292 shorter ones. So a barrier with a long O–O is probably too high, and its choice between two mechanisms with unlike O–O lengths is unreliable. The products' complex is the lowest oxidised form that was found, which may lie further steps beyond the last saddle. In our own tests, three new searches in place of the one, with an earlier and less thorough way of following them up, moved 102 barriers by 4 kJ/mol (6%) on average, 13 of them by over 10, and by at most 26. Converging and vibrating the structures again in a triple-zeta basis on every atom moved 21 smaller cases' barriers by 1.2 kJ/mol (1.4%) on average, and by at most 4. The forces leave out the grid's response. Adding it, on a finer grid, moved 34 structures' free energies by 0.3 kJ/mol on average (0.4% of a typical barrier), and by at most 3.", "separate_reactants": {"about": "The zero of every level is the cluster alone at 1 mol/L, and the etchant together with its waters at 1 mol/L, each in the continuum.", "cluster": {"centre": "Ge2", "centre's_charge": 0.15, "centre's_neighbours": [{"atoms": "Ge2–Ge3", "group": "GeH₃, which leaves", "length_ang": 2.437, "bond_order": 0.99, "charge": 0.28}, {"atoms": "Ge2–Ge1", "group": "GeH₃", "length_ang": 2.437, "bond_order": 0.99, "charge": 0.28, "angle_from_the_leaving_atom": 111}, {"atoms": "Ge2–H7", "group": "H", "length_ang": 1.546, "bond_order": 0.97, "charge": -0.08, "angle_from_the_leaving_atom": 110}, {"atoms": "Ge2–H8", "group": "H", "length_ang": 1.546, "bond_order": 0.97, "charge": -0.08, "angle_from_the_leaving_atom": 110}], "highest_filled_eV": -9.348, "lowest_empty_eV": 1.337}, "etchant_with_its_waters": {"molecules": "H₂O₂ + 4 H₂O", "highest_filled_eV": -10.653}}, "mechanism": "oxidation in one step", "lowest_path_found": [{"point": "the reactants' complex", "molecules": "Ge₃H₈ + H₂O₂ + 4 H₂O", "free_energy_at_25_C_kJ_per_mol": {"ωB97M-V": 25.7, "PBE0-D3(BJ)": 23.9, "r²SCAN-D4": 25.7, "LC-ωPBE-D3(BJ)": 24.1, "ωB97M-V in C-PCM": 47.5}, "energy_without_thermal_terms_by_ωB97M-V_kJ_per_mol": -27.0, "centre": "Ge2", "centre's_charge": 0.14, "centre's_neighbours": [{"atoms": "Ge2–Ge3", "group": "GeH₃, which leaves", "length_ang": 2.437, "bond_order": 1.0, "charge": 0.27}, {"atoms": "Ge2–Ge1", "group": "GeH₃", "length_ang": 2.437, "bond_order": 1.0, "charge": 0.27, "angle_from_the_leaving_atom": 112}, {"atoms": "Ge2–H13", "group": "H", "length_ang": 1.546, "bond_order": 0.97, "charge": -0.07, "angle_from_the_leaving_atom": 109}, {"atoms": "Ge2–H14", "group": "H", "length_ang": 1.544, "bond_order": 0.96, "charge": -0.08, "angle_from_the_leaving_atom": 110}]}, {"point": "saddle 1", "what": "Between the two ends of its descents, Ge2–O5 forms, Ge3–O5 forms, Ge2–Ge3 breaks and O4–O5 breaks.", "unstable_mode_per_cm": "512i", "that_mode_mostly_changes": ["O4–O5", "Ge3–O5", "Ge2–O5"], "free_energy_at_25_C_kJ_per_mol": {"ωB97M-V": 166.3, "PBE0-D3(BJ)": 155.7, "r²SCAN-D4": 129.8, "LC-ωPBE-D3(BJ)": 189.1, "ωB97M-V in C-PCM": 168.3}, "energy_without_thermal_terms_by_ωB97M-V_kJ_per_mol": 115.7, "centre": "Ge2", "centre's_charge": 0.22, "centre's_neighbours": [{"atoms": "Ge2–Ge3", "group": "GeH₃(O), which leaves", "length_ang": 2.545, "bond_order": 0.78, "charge": 0.35}, {"atoms": "Ge2–Ge1", "group": "GeH₃", "length_ang": 2.432, "bond_order": 0.99, "charge": 0.27, "angle_from_the_leaving_atom": 114}, {"atoms": "Ge2–O5", "group": "O(Ge)(O)", "length_ang": 2.372, "bond_order": 0.22, "charge": -0.53, "hydrogen_bonds_accepted": 1, "angle_from_the_leaving_atom": 57}, {"atoms": "Ge2–H13", "group": "H", "length_ang": 1.542, "bond_order": 0.96, "charge": -0.08, "angle_from_the_leaving_atom": 119}, {"atoms": "Ge2–H14", "group": "H", "length_ang": 1.566, "bond_order": 0.9, "charge": -0.12, "angle_from_the_leaving_atom": 97}], "other_changing_bonds": [{"atoms": "Ge3–O5", "length_ang": 2.339, "bond_order": 0.24}, {"atoms": "O4–O5", "length_ang": 1.679, "bond_order": 0.71}]}, {"point": "the products' complex", "molecules": "Ge₃H₈O + 5 H₂O", "free_energy_at_25_C_kJ_per_mol": {"ωB97M-V": -329.5, "PBE0-D3(BJ)": -316.6, "r²SCAN-D4": -323.7, "LC-ωPBE-D3(BJ)": -329.7, "ωB97M-V in C-PCM": -315.2}, "energy_without_thermal_terms_by_ωB97M-V_kJ_per_mol": -381.8, "centre": "Ge2", "centre's_charge": 0.67, "centre's_neighbours": [{"atoms": "Ge2–Ge3", "group": "GeH₃(O), which leaves", "length_ang": 3.25, "bond_order": 0, "charge": 0.81}, {"atoms": "Ge2–Ge1", "group": "GeH₃", "length_ang": 2.436, "bond_order": 0.97, "charge": 0.26}, {"atoms": "Ge2–O5", "group": "O(Ge)", "length_ang": 1.838, "bond_order": 0.71, "charge": -0.89, "hydrogen_bonds_accepted": 2}, {"atoms": "Ge2–H13", "group": "H", "length_ang": 1.544, "bond_order": 0.94, "charge": -0.09}, {"atoms": "Ge2–H14", "group": "H", "length_ang": 1.538, "bond_order": 0.94, "charge": -0.09}]}], "barrier": {"at_25_C_kJ_per_mol": {"ωB97M-V": 166.3, "PBE0-D3(BJ)": 155.7, "r²SCAN-D4": 129.8, "LC-ωPBE-D3(BJ)": 189.1, "ωB97M-V in C-PCM": 168.3}, "range_over_the_methods_kJ_per_mol": 59.3, "that_range_as_percent_of_ωB97M-V's_barrier": 36, "by_ωB97M-V_it_runs": "from the separate reactants to saddle 1", "its_parts_by_ωB97M-V_kJ_per_mol": {"energy_in_a_vacuum": 109.9, "the_continuum": 5.7, "zero_point_energy": -0.7, "thermal_enthalpy": 0.9, "minus_T_times_entropy": 50.4}, "the_same_rise_by_the_structures'_B3LYP-D4_kJ_per_mol": 154.7}, "rates": [{"celsius": 25, "barrier_by_ωB97M-V_kJ_per_mol": 166.3, "log10_of_the_rate_per_second_with_1_mol_per_L_of_etchant": {"ωB97M-V": -16.3, "PBE0-D3(BJ)": -14.5, "r²SCAN-D4": -9.9, "LC-ωPBE-D3(BJ)": -20.3, "ωB97M-V in C-PCM": -16.7}, "log10_of_the_dilute_rate_constant_from_the_separate_reactants_by_ωB97M-V_L_per_mol_s": -16.3}, {"celsius": 80, "barrier_by_ωB97M-V_kJ_per_mol": 176.3, "log10_of_the_rate_per_second_with_1_mol_per_L_of_etchant": {"ωB97M-V": -13.2, "PBE0-D3(BJ)": -11.6, "r²SCAN-D4": -7.8, "LC-ωPBE-D3(BJ)": -16.6, "ωB97M-V in C-PCM": -13.5}}], "rival_saddles": [{"between_the_same_states_as": "saddle 1", "point": "saddle 2", "what": "Between the two ends of its descents, Ge2–O5 forms, Ge3–O5 forms, Ge2–Ge3 breaks, O4–O5 breaks, H19 moves from O5 to O9, H25 moves from O8 to O4 and H26 moves from O9 to O8.", "unstable_mode_per_cm": "536i", "that_mode_mostly_changes": ["O4–O5", "Ge2–O5", "Ge3–O5"], "free_energy_at_25_C_kJ_per_mol": {"ωB97M-V": 175.3, "PBE0-D3(BJ)": 149.9, "r²SCAN-D4": 108.2, "LC-ωPBE-D3(BJ)": 204.2, "ωB97M-V in C-PCM": 176.2}, "energy_without_thermal_terms_by_ωB97M-V_kJ_per_mol": 128.9, "centre": "Ge2", "centre's_charge": 0.27, "centre's_neighbours": [{"atoms": "Ge2–Ge3", "group": "GeH₃(O), which leaves", "length_ang": 2.612, "bond_order": 0.67, "charge": 0.39}, {"atoms": "Ge2–Ge1", "group": "GeH₃", "length_ang": 2.467, "bond_order": 0.92, "charge": 0.26, "angle_from_the_leaving_atom": 96}, {"atoms": "Ge2–O5", "group": "OH(Ge)(O)", "length_ang": 2.344, "bond_order": 0.26, "charge": -0.43, "hydrogen_bonds_accepted": 0, "angle_from_the_leaving_atom": 57}, {"atoms": "Ge2–H13", "group": "H", "length_ang": 1.54, "bond_order": 0.96, "charge": -0.08, "angle_from_the_leaving_atom": 112}, {"atoms": "Ge2–H14", "group": "H", "length_ang": 1.538, "bond_order": 0.96, "charge": -0.07, "angle_from_the_leaving_atom": 120}], "other_changing_bonds": [{"atoms": "Ge3–O5", "length_ang": 2.367, "bond_order": 0.25}, {"atoms": "O4–O5", "length_ang": 1.786, "bond_order": 0.64}, {"atoms": "O5–H19", "length_ang": 1.021, "bond_order": 0.68}]}], "net_reaction": {"about": "That bond's reaction with the neutral reagent, between separate molecules in the continuum with no explicit water, each at 1 mol/L but for water, which is pure. The path's own products may differ from these, as by taking up water. Against eight measured equilibria, ωB97M-V's net reactions are 28 kJ/mol (109%) too favourable for the four in which HF replaces a borate's OH, and 6 (47%) off on average for the rest.", "smiles": "OO + [GeH3][GeH2][GeH3] >> O + [GeH3][O][GeH2][GeH3]", "free_energy_at_25_C_kJ_per_mol": {"ωB97M-V": -341.5, "PBE0-D3(BJ)": -325.2, "r²SCAN-D4": -334.5, "LC-ωPBE-D3(BJ)": -339.6, "CCSD(T)": -347.4, "ωB97M-V in C-PCM": -335.0}, "energy_without_thermal_terms_by_ωB97M-V_kJ_per_mol": -354.6}, "other_saddles_or_held_points": {"about": "These are the structures' own B3LYP-D4 energies, with no thermal terms, above the reactants' complex. None is on the paths above.", "list": [{"between": ["the reactants' complex", "the products' complex"], "is_a_saddle": true, "energy_kJ_per_mol": 125.6, "changing_bonds_ang": ["Ge–Ge 2.54", "Ge–O 2.58", "Ge–O 2.19", "O–O 1.67"]}]}, "starts_in_the_search": 14622, "doubts": ["Some of these results are doubtful; see the notes after them."], "series": ["Ge–GeH₃, with H or GeH₃ on the centre, in which what changes is the number of GeH₃ groups on the centre", "Ge(GeH₃)–GeH₃, with H or OH on the centre, in which what changes is the number of OH groups on the centre", "Ge(GeH₃)–GeH₃, with H or F on the centre, in which what changes is the number of F groups on the centre", "MH₂ with two M′H₃ groups, one of which leaves, in which what changes is the elements M and M′", "GeH₂(GeH₃)–GeH₃ with each etchant"], "structures_ang": {"the separate cluster": ["Ge 0.078 -1.775 1.013", "Ge -0.942 0.286 0.205", "Ge 0.616 1.564 -1.163", "H 1.325 -1.458 1.865", "H -0.905 -2.591 1.881", "H 0.518 -2.656 -0.175", "H -2.202 -0.053 -0.624", "H -1.400 1.145 1.406", "H -0.028 2.865 -1.689", "H 1.074 0.728 -2.376", "H 1.867 1.945 -0.344"], "the reactants' complex": ["Ge 1.480 0.111 -3.105", "Ge -0.645 0.656 -2.043", "Ge -0.496 2.706 -0.736", "O -0.384 1.042 2.878", "O 0.461 -0.122 2.994", "O -2.478 -0.015 1.504", "O 1.008 -2.391 -0.174", "O -0.879 -2.269 1.854", "O 2.035 -0.055 0.848", "H 2.651 0.287 -2.119", "H 1.491 -1.347 -3.613", "H 1.724 1.043 -4.311", "H -1.729 0.827 -3.133", "H -1.095 -0.513 -1.140", "H 0.759 2.691 0.161", "H -0.391 3.926 -1.676", "H -1.732 2.898 0.167", "H -1.166 0.701 2.362", "H 1.078 -0.032 2.206", "H -2.428 0.273 0.579", "H -2.112 -0.927 1.501", "H 0.544 -2.200 -1.004", "H 0.293 -2.461 0.501", "H -1.092 -3.020 2.429", "H -0.398 -1.620 2.420", "H 1.791 0.679 0.263", "H 1.708 -0.869 0.387"], "saddle 1": ["Ge 0.347 0.741 3.306", "Ge -0.758 -0.911 1.905", "Ge -2.838 -0.051 0.717", "O 0.249 1.773 -0.704", "O -0.687 0.646 0.118", "O 2.565 0.755 -0.199", "O -0.292 -1.208 -1.832", "O -0.377 1.152 -3.180", "O 2.344 -1.702 -1.325", "H -0.544 1.995 3.445", "H 1.687 1.189 2.682", "H 0.645 0.213 4.728", "H 0.250 -1.781 1.128", "H -1.489 -1.926 2.848", "H -3.878 -0.931 1.487", "H -3.102 -0.352 -0.771", "H -3.213 1.405 1.054", "H 0.035 1.593 -1.678", "H 1.180 1.386 -0.527", "H 2.553 -0.162 -0.584", "H 2.598 0.630 0.763", "H -0.489 -0.607 -1.059", "H -0.960 -1.908 -1.799", "H 0.346 1.275 -3.814", "H -0.387 0.188 -2.971", "H 1.389 -1.630 -1.575", "H 2.824 -1.773 -2.164"], "the products' complex": ["Ge 1.472 1.174 -2.721", "Ge 0.747 -0.933 -1.737", "Ge -2.487 -0.666 -1.550", "O -0.531 1.734 0.646", "O -0.813 -0.599 -0.823", "O -0.741 -1.609 1.759", "O 1.925 -1.181 2.405", "O 2.083 1.324 1.308", "O -1.767 0.645 2.911", "H 0.256 1.886 -3.344", "H 2.095 2.091 -1.652", "H 2.518 0.910 -3.822", "H 0.397 -2.012 -2.784", "H 1.686 -1.502 -0.660", "H -3.414 -0.351 -0.369", "H -2.554 0.397 -2.658", "H -2.686 -2.085 -2.106", "H -1.015 1.495 1.469", "H -0.649 0.940 0.074", "H 0.211 -1.519 2.004", "H -0.777 -1.306 0.822", "H 2.045 -0.289 1.988", "H 2.494 -1.775 1.893", "H 2.562 1.334 0.465", "H 1.140 1.515 1.058", "H -2.734 0.613 2.868", "H -1.463 -0.231 2.557"], "saddle 2": ["Ge 0.211 -0.267 4.237", "Ge -0.117 0.414 1.889", "Ge 2.378 0.104 1.182", "O 0.230 1.375 -1.916", "O 0.645 0.724 -0.306", "O -2.639 -1.353 -1.357", "O -2.398 1.377 -1.229", "O 1.186 -0.572 -3.573", "O 0.089 -1.679 -1.251", "H 0.667 -1.739 4.301", "H 1.289 0.611 4.904", "H -1.112 -0.118 5.023", "H -0.555 1.890 1.855", "H -1.211 -0.491 1.298", "H 3.010 1.493 1.002", "H 2.855 -0.488 2.538", "H 2.806 -0.882 0.086", "H 0.711 2.212 -1.797", "H 0.439 -0.221 -0.633", "H -3.066 -1.580 -2.196", "H -2.630 -0.362 -1.329", "H -1.441 1.456 -1.478", "H -2.428 1.616 -0.290", "H 0.656 -0.580 -4.385", "H 0.886 0.229 -3.076", "H 0.434 -1.521 -2.157", "H -0.896 -1.648 -1.341"]}, "notes_on_the_results": {"doubts": ["By PBE0-D3(BJ) and r²SCAN-D4, saddle 2 is lower than saddle 1, so their own lowest path would cross that one."]}, "run_times": ["search by a learned potential (OrbMol-v2) plus a model of solvation, 3 runs (27 atoms): 294 to 805 s each on 32 vCPUs (AMD EPYC, Intel Xeon).", "convergence of saddles, with the descents to their ends, by B3LYP-D4 in C-PCM water, in PySCF, 3 runs (27 atoms): 1,119 to 1,272 s each on 8 vCPUs (AMD EPYC).", "relaxation of the lowest candidates by B3LYP-D4 in C-PCM water, in PySCF, 2 runs (27 atoms): 553 to 672 s each on 8 vCPUs (AMD EPYC).", "vibrations by B3LYP-D4 in C-PCM water, in PySCF, 6 runs (12 to 27 atoms): 108 to 1,420 s each on 16 vCPUs (AMD EPYC, Intel Xeon).", "def2-TZVPD single points in PySCF, in four functionals in SMD water, and in ωB97M-V also in C-PCM and a vacuum, 10 runs (3 to 27 atoms): 18 to 1,590 s each on 4 vCPUs (AMD EPYC, Intel Xeon).", "search by a learned potential (OrbMol-v2) plus a model of solvation, 4 runs (11 to 16 atoms): 83 to 387 s each on 16 vCPUs (AMD EPYC).", "relaxation of the lowest candidates by B3LYP-D4 in C-PCM water, in PySCF, 5 runs (3 to 16 atoms): 17 to 161 s each on 4 vCPUs (AMD EPYC, Intel Xeon).", "vibrations by B3LYP-D4 in C-PCM water, in PySCF, 4 runs (3 to 16 atoms): 7 to 370 s each on 4 vCPUs (AMD EPYC).", "search by a learned potential (OrbMol-v2) plus a model of solvation, 2 runs (3 to 4 atoms): 10 to 60 s each on 4 vCPUs (AMD EPYC)."]}